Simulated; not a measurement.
{"formula": "InPaSe3", "space_group": "Cmcm", "property": "effective masses", "method": {"name": "r²SCAN+rVV10 without spin–orbit coupling or phonons, as the bare bands' conductivity masses, averaged over each edge's carriers at 300 K", "program": "The DFT code and BoltzTraP2 26.3.1"}, "notes": ["The layers lie in the ac plane.", "A carrier's mass is the harmonic mean over directions.", "The distance to the next band is the least at one k-point, among the states within 0.1 eV of the edge.", "In reality an actinide's 5f bands are much changed by spin–orbit coupling and by correlation, which are left out, so the figures for any edge that is made of them are only a rough guide.", "Coordinates of k are in the reciprocal axes of the conventional cell.", "The remaining notes are on the crystal's structure and ground state.", "Few compounds of Pa have been made, so a missing competing phase is likelier than usual.", "With spin–orbit coupling a gap in r²SCAN+rVV10 is usually too narrow, so it needn't be nearer the real one than the gap without."], "caution": "Some of these results are doubtful; see the notes after them.", "values": {"electron_mass_mₑ": 12, "electron_masses_by_direction_mₑ": {"along a": 6.5, "along b": 13, "along c": 48}, "electron_mass_within_layers_mₑ": 12, "electron_density_of_states_mass_mₑ": 20, "effective_density_of_conduction_states_at_300_K_per_cm3": 2.2e+21, "conduction_bottom_at": "zone-boundary point k = (0.5, 0.5, 0)", "distance_to_the_next_conduction_band_eV": 0.0, "hole_mass_mₑ": 1.4, "hole_masses_by_direction_mₑ": {"along a": 1.2, "along c": 1.4, "along b": 1.8}, "hole_mass_within_layers_mₑ": 1.3, "hole_density_of_states_mass_mₑ": 1.3, "effective_density_of_valence_states_at_300_K_per_cm3": 3.6e+19, "valence_top_at": "Γ", "distance_to_the_next_valence_band_eV": 0.13}, "structure": {"cell": {"a": 4.138, "b": 13.549, "c": 10.61}, "sites": [["In", "4c", 0, 0.2766, 0.25], ["Pa", "4a", 0, 0, 0], ["Se", "4c", 0, 0.9386, 0.25], ["Se", "8f", 0, 0.369, 0.5444]], "relaxed_in": "r²SCAN+rVV10", "starting_structure": "a calculated one from the Alexandria database"}, "ground_state": {"method": "r²SCAN+rVV10", "program": "dft", "energy_above_hull_meV_per_atom": 96, "magnetic_order": "none"}, "notes_on_the_results": {"notes": ["Two bands meet at the conduction bottom, to within 5 meV.", "The remaining notes are on the crystal's structure and ground state.", "At its size, the gap in r²SCAN+rVV10 is typically 20 to 40% too narrow, by our tests, and can be under half the real one."], "on_the_method": {"known_error": "We have no test on bands as narrow as its electrons', whose masses depend strongly on the functional, and whose real carriers often hop as small polarons."}}, "run_times": {"this_property": ["r²SCAN+rVV10 single point with band energies, 5 runs (10 atoms, 96 k-points): from 13 s (bands at 42 k-points) to 39 s (bands at 320 k-points) on 16 vCPUs, summing to 2.1 min.", "BoltzTraP2, band interpolation and Boltzmann transport (10 atoms, 13 bands, 494 irreducible k-points): 7 s on 4 vCPUs (AMD EPYC).", "Together these used 34 vCPU-minutes."]}}